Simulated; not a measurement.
{"title": "H₂S(g) → SH* + H*, at the two atoms of one dimer (bare As and bare As) on InAs(001)-β2(2×4)", "sort": "dissociative adsorption", "process": "epitaxy on InAs from the vapour, or its doping, pretreatment or contamination", "equation": "H₂S(g) → SH* + H*", "surface": "InAs(001)-β2(2×4): two As dimers on top and one in a trench. It is clean. The site is the two atoms of one dimer (As and As), which are bare. That dimer is a top one. In the equation, * marks a group on the surface.", "molecules": ["hydrogen sulfide"], "series": [{"series": "dissociative adsorption, as the crystal changes (reaction: H₂S(g) → SH* + H*; face: (001)-β2(2×4); cover of the other sites: none; at the two atoms of one dimer (bare As and bare As))", "what_changes": "the crystal", "here": "InAs"}, {"series": "dissociative adsorption, as the reaction changes (crystal: InAs; face: (001)-β2(2×4); cover of the other sites: none; at the two atoms of one dimer (bare As and bare As))", "what_changes": "the reaction", "here": "H₂S(g) → SH* + H*"}, {"series": "dissociative adsorption, as the face changes (reaction: H₂S(g) → SH* + H*; crystal: InAs; cover of the other sites: none)", "what_changes": "the face", "here": "(001)-β2(2×4), at the two atoms of one dimer (bare As and bare As)"}, {"series": "dissociative adsorption, as the site changes (reaction: H₂S(g) → SH* + H*; crystal: InAs; face: (001)-β2(2×4); cover of the other sites: none)", "what_changes": "the site", "here": "at the two atoms of one dimer (bare As and bare As)"}], "method": {"slab": "The slab has 7 atomic layers, and was built at the bulk's r²SCAN+rVV10 lattice constants. Its lowest two layers are held, as is the underside's ending of H on three dangling bonds in four. The top's reconstruction and cover were chosen, and weren't tested against others. For this record DFT relaxed all but the 56 held atoms of the slab's 124 (In₄₄As₅₆H₂₄), in a periodic cell of 17.20 by 17.20 Å at 90° (2.96 nm²) that is 27.5 Å high.", "dft": "Plane-wave PAW DFT in our DFT code, with a cutoff of 510 eV (around which the plane waves fade out), the single k-point (0.25, 0.25), Gaussian smearing of 0.02 eV and a dipole correction. Each gas is one molecule in a box, at the same cutoff. Structures were converged on r²SCAN+rVV10's own forces, to 0.03 eV/Å unless a doubt says otherwise, by our optimiser, in which a learned potential only chooses the next point. Each energy is then a single point with a search for lower electronic states, magnetic ones included. The values in HSE06-D3(BJ), rev-vdW-DF2 and RPBE are such single points on r²SCAN+rVV10's structures, and not those methods' own minima or saddles. RPBE has no dispersion term, so can put a state that dispersion binds, as it does a large adsorbed molecule, far too high.", "search": "Paths were searched with the potential PET-MAD (PET-MAD-S 1.6, learned from r²SCAN without spin), with D3(BJ) added. From 2 choices of reacting atoms it relaxed 124 poses with the bonds half made, tried to climb from 24 of them to saddles, and drove the bonds from 10 other starts, and found 30 paths, repeats included. 3 of the lowest paths were then tried in DFT. The record gives one that runs downhill from the gas if there is one, and otherwise the lowest, preferring those without side reactions. Each saddle has a negative curvature in DFT, and was followed down on both sides. A lower path, or another reaction altogether, may exist. Any barrier between the gas and the path's start wasn't searched for in DFT.", "zero_point_terms": "They are harmonic, from the vibrations of 9 atoms at and around the reacting bonds, with all the others held. Each is for r²SCAN+rVV10's own states, and needn't suit a method whose value is between others.", "warnings": "The optimiser's points go through the program's interface for dynamics, which can warn of a trajectory's energy whenever the search jumps to an unrelated structure. A real change of electronic state at a given structure shows against its single point, and is then listed as a doubt."}, "known_errors": ["This sort of step missed our check against measurements. Against 3 measured activation energies of hydrides' and HCl's sticking on Si(001) and Ge(001), with zero-point terms added and the lowest of our mechanisms for each, r²SCAN+rVV10 was off by 0.33 eV on average (98% of their mean size), and too low in each. On the same structures the error was 0.26 eV (77%) in HSE06-D3(BJ), 0.21 eV (62%) in rev-vdW-DF2, 0.19 eV (57%) in RPBE. An apparent activation energy of sticking is only a rough measure of the saddle's energy from the gas.", "In 94 random steps of this kind, a second search with two to four times the tries found a path more than 0.1 eV lower, or one with no barrier, in 6, where barriers averaged 1.0 eV. Six slower ones hadn't ended, and neither search can find a mechanism that wasn't among its routes.", "On our structures, mostly of non-metals, VASP's single points repeated 133 of r²SCAN+rVV10's barriers to 0.008 eV on average (1% of their mean size), and 159 reaction energies to 0.012 eV (1%). A finer k-mesh moved such values by under 0.01 eV on average (under 1%), and by 0.17 eV at most.", "Energies are electronic ones, extrapolated to no smearing, with no zero-point, thermal or entropy terms and no spin–orbit coupling. They hold for this slab and coverage, and the slab's size wasn't varied for this case."], "reacting_bonds": {"site_and_mechanism": "SH goes to a surface As atom and H to the other", "bonds_to_form": ["S125–As4", "H126–As6"], "bonds_to_break": ["S125–H126"], "bonds_free_to_break_or_stay": ["As4–As6"]}, "outcome": "Two saddles were found on the path.", "values": [{"quantity": "barrier"}, {"quantity": "saddle's energy from the gas", "definition": "The energy of saddle 2 less that of the reactants apart. It's negative where the saddle lies below the gas's level.", "eV": {"r²SCAN+rVV10": 0.56, "HSE06-D3(BJ)": 0.57, "rev-vdW-DF2": 0.52, "RPBE": 0.96}, "agreement": "The slab's 3 methods with dispersion agree on the sign, and span 0.05 eV, or 9% of r²SCAN+rVV10's value. RPBE, without dispersion, has the same sign as r²SCAN+rVV10.", "zero_point_term_to_add_eV": {"r²SCAN+rVV10": 0.04}}, {"quantity": "reverse barrier"}, {"quantity": "adsorption energy", "definition": "The energy of the path's start less that of the reactants apart. It's negative where the gas binds, before it reacts. Only places near the reacting sites were searched.", "eV": {"r²SCAN+rVV10": -0.69, "HSE06-D3(BJ)": -0.76, "rev-vdW-DF2": -0.56, "RPBE": -0.15}, "agreement": "The slab's 3 methods with dispersion agree on the sign, and span 0.20 eV, or 29% of r²SCAN+rVV10's value. RPBE, without dispersion, has the same sign as r²SCAN+rVV10.", "zero_point_term_to_add_eV": {"r²SCAN+rVV10": 0.06}}, {"quantity": "reaction energy", "definition": "The energy of the path's end less that of the reactants apart. It's negative where the step releases energy. The product is the minimum in which this path ends, and may not be the lowest.", "eV": {"r²SCAN+rVV10": 0.13, "HSE06-D3(BJ)": 0.1, "rev-vdW-DF2": 0.16, "RPBE": 0.58}, "agreement": "The slab's 3 methods with dispersion agree on the sign, and span 0.06 eV, or 46% of r²SCAN+rVV10's value. RPBE, without dispersion, has the same sign as r²SCAN+rVV10.", "zero_point_term_to_add_eV": {"r²SCAN+rVV10": 0.05}}, {"quantity": "reaction energy to the lowest product found", "definition": "The same equation's energy, to the lowest product of a separate search over sites and conformers, which was built by rule and relaxed by DFT. No path to that product was calculated. This case's series take this value. Its route or site, before it relaxed: SH goes to a surface As atom and H to the other. In it As4 is bonded to S125, In14 and In13; As6 is bonded to H126, In17 and In16; S125 is bonded to H127 and As4; H126 is bonded to As6.", "eV": {"r²SCAN+rVV10": -0.46, "HSE06-D3(BJ)": -0.56, "rev-vdW-DF2": -0.33, "RPBE": 0.14}, "agreement": "The slab's 3 methods with dispersion agree on the sign, and span 0.23 eV, or 50% of r²SCAN+rVV10's value. RPBE, without dispersion, has the opposite sign to r²SCAN+rVV10."}], "notes": ["Where two minima follow each other on the path, the saddle between them wasn't located. They can differ in conformation or in bonding."], "states": {"about": "All of these are r²SCAN+rVV10's, unless a key names another method. An atom's number is its place in the cell, and a bonded neighbour is any atom within about 1.3 times the sum of the covalent radii, which at a saddle can be a mere contact. Energies count from the surface before the step, with any arriving gas far away. An imaginary wavenumber is from DFT's curvature along a direction that the optimiser's model gave, so its size is a lower limit. Stiff vibrations are the harmonic ones above 1300 cm⁻¹, of the atoms around the reacting bonds alone. Bader's charges are left out where their basins were doubtful, and on a slab with covalent bonds between like atoms, where their signs can mislead. Löwdin's are on another scale, and are too positive by the electrons that their orbitals miss, as their mean shows. A slab's gap and edges are those of the whole thin slab at its k-points, surface states and underside included, so they aren't the material's own. Those points omit Γ, so they can overstate even the slab's gap, and serve only to compare states. Where a molecule has no bound empty level, its LUMO is a state of its box. The dipole is the whole cell's, and is positive where its positive end is on top.", "in_order": [{"state": "the surface before the step", "is": "a minimum", "lengths_Å": {"As4–As6": 2.48}, "bonded_neighbours_Å": {"As4": "As6 2.48, In14 2.59, In13 2.71", "As6": "As4 2.48, In17 2.59, In16 2.72"}, "loewdin_charges_e": {"As4": -0.12, "As6": -0.12, "mean of all atoms": 0.03}, "gap_eV": {"r²SCAN+rVV10": 1.1, "HSE06-D3(BJ)": 1.47}, "band_edges_from_the_vacuum_eV": {"r²SCAN+rVV10": {"highest_filled": -5.26, "lowest_empty": -4.15}, "HSE06-D3(BJ)": {"highest_filled": -5.45, "lowest_empty": -3.98}}, "dipole_e_Å": -0.65}, {"state": "the arriving gas", "is": "a molecule of H₂S", "lengths_Å": {"S125–H126": 1.34}, "stiff_vibrations_per_cm": [2704, 2718], "bonded_neighbours_Å": {"S125": "H126 1.34, H127 1.34", "H126": "S125 1.34"}, "loewdin_charges_e": {"S125": -0.18, "H126": 0.17, "mean of all atoms": 0.05}, "homo_lumo_gap_eV": {"r²SCAN+rVV10": 6.17, "HSE06-D3(BJ)": 6.45}}, {"state": "the path's start", "is": "a minimum", "energy_eV": -0.69, "lengths_Å": {"S125–As4": 5.14, "H126–As6": 3.82, "S125–H126": 1.35, "As4–As6": 2.48}, "stiff_vibrations_per_cm": [2304, 2667], "bonded_neighbours_Å": {"As4": "As6 2.48, In14 2.59, In13 2.72", "As6": "As4 2.48, In17 2.61, In16 2.69", "S125": "H126 1.35, H127 1.37, In17 2.81", "H126": "S125 1.35"}, "loewdin_charges_e": {"As4": -0.13, "As6": -0.16, "S125": 0.01, "H126": 0.17, "mean of all atoms": 0.03}, "gap_eV": {"r²SCAN+rVV10": 1.12, "HSE06-D3(BJ)": 1.49}, "dipole_e_Å": -0.53, "other_bonds_since_the_reactants": "In17–S125 formed"}, {"state": "saddle 1", "is": "a saddle", "energy_eV": 0.0, "lengths_Å": {"S125–As4": 4.56, "H126–As6": 1.75, "S125–H126": 1.8, "As4–As6": 2.46}, "angles_deg": {"H126–S125–As4": 37, "As6–As4–S125": 46, "S125–H126–As6": 143, "As4–As6–H126": 102}, "imaginary_wavenumber_per_cm": 736, "stiff_vibrations_per_cm": [2679], "bonded_neighbours_Å": {"As4": "As6 2.46, In14 2.60, In13 2.71", "As6": "H126 1.75, As4 2.46, In17 2.66, In16 2.72", "S125": "H127 1.34, In17 2.61", "H126": "As6 1.75"}, "loewdin_charges_e": {"As4": -0.12, "As6": -0.12, "S125": -0.21, "H126": 0.1, "mean of all atoms": 0.03}, "gap_eV": {"r²SCAN+rVV10": 1.13, "HSE06-D3(BJ)": 1.5}, "dipole_e_Å": -0.65, "other_bonds_since_the_reactants": "In17–S125 formed"}, {"state": "intermediate 1", "is": "a minimum", "energy_eV": -0.86, "lengths_Å": {"S125–As4": 5.32, "H126–As6": 1.51, "S125–H126": 4.23, "As4–As6": 2.47}, "stiff_vibrations_per_cm": [2189, 2664], "bonded_neighbours_Å": {"As4": "As6 2.47, In14 2.60, In13 2.72", "As6": "H126 1.51, As4 2.47, In17 2.70, In16 2.71", "S125": "H127 1.35, In17 2.44", "H126": "As6 1.51"}, "loewdin_charges_e": {"As4": -0.13, "As6": 0.04, "S125": -0.31, "H126": 0.05, "mean of all atoms": 0.03}, "gap_eV": {"r²SCAN+rVV10": 1.12, "HSE06-D3(BJ)": 1.49}, "dipole_e_Å": -0.58, "other_bonds_since_the_reactants": "In17–S125 formed"}, {"state": "intermediate 2", "is": "a minimum", "energy_eV": -0.86, "lengths_Å": {"S125–As4": 5.11, "H126–As6": 1.51, "S125–H126": 4.23, "As4–As6": 2.47}, "other_bonds_since_the_reactants": "In17–S125 formed"}, {"state": "saddle 2", "is": "a saddle", "energy_eV": 0.56, "lengths_Å": {"S125–As4": 2.77, "H126–As6": 1.51, "S125–H126": 3.46, "As4–As6": 2.45}, "angles_deg": {"H126–S125–As4": 56, "As6–As4–S125": 82, "S125–H126–As6": 76, "As4–As6–H126": 95}, "imaginary_wavenumber_per_cm": 135, "stiff_vibrations_per_cm": [2178, 2668], "bonded_neighbours_Å": {"As4": "As6 2.45, In14 2.61, S125 2.77", "As6": "H126 1.51, As4 2.45, In17 2.63, In16 2.70", "S125": "H127 1.35, In17 2.63, As4 2.77", "H126": "As6 1.51"}, "loewdin_charges_e": {"As4": 0.05, "As6": 0.04, "S125": -0.19, "H126": 0.04, "mean of all atoms": 0.03}, "gap_eV": {"r²SCAN+rVV10": 1.02, "HSE06-D3(BJ)": 1.35}, "dipole_e_Å": -0.4, "other_bonds_since_the_reactants": "In17–S125 formed, and As4–In13 parted"}, {"state": "the path's end", "is": "a minimum", "energy_eV": 0.13, "lengths_Å": {"S125–As4": 2.32, "H126–As6": 1.51, "S125–H126": 3.75, "As4–As6": 2.48}, "stiff_vibrations_per_cm": [2173, 2633], "bonded_neighbours_Å": {"As4": "S125 2.32, As6 2.48, In14 2.80", "As6": "H126 1.51, As4 2.48, In17 2.64, In16 2.77", "S125": "H127 1.35, As4 2.32, In17 2.78", "H126": "As6 1.51"}, "loewdin_charges_e": {"As4": 0.07, "As6": -0.01, "S125": -0.04, "H126": 0.04, "mean of all atoms": 0.03}, "gap_eV": {"r²SCAN+rVV10": 1.09, "HSE06-D3(BJ)": 1.43}, "dipole_e_Å": -0.23, "other_bonds_since_the_reactants": "In13–In14 and In17–S125 formed, and As4–In13 parted"}]}, "structures": {"about": "Positions in Å of the reacting groups and the atoms that hold them, with the vacuum along +z. The slab is periodic in its plane, so two bonded atoms may be printed a cell apart. The minima and saddles are r²SCAN+rVV10's.", "the path's start": "As4 8.66 7.37 16.25; As6 8.65 9.85 16.25; In13 6.56 6.69 14.66; In14 10.19 6.61 14.30; In16 6.57 10.50 14.67; In17 10.40 10.57 14.45; S125 12.74 10.50 16.01; H126 12.42 9.29 16.50; H127 13.60 9.98 15.08", "saddle 1": "As4 8.64 7.32 16.24; As6 8.56 9.77 16.02; In13 6.53 6.69 14.66; In14 10.21 6.59 14.30; In16 6.37 10.56 14.63; In17 10.51 10.57 14.40; S125 11.74 10.63 16.70; H126 9.99 10.25 16.90; H127 11.98 9.31 16.67", "saddle 2": "As4 9.54 7.96 16.57; As6 8.57 10.05 15.73; In13 6.86 6.65 14.74; In14 9.95 6.70 14.32; In16 6.25 10.55 14.45; In17 10.78 10.62 14.43; S125 11.86 9.49 16.55; H126 8.68 10.78 17.05; H127 11.43 10.44 17.41", "the path's end": "As4 10.16 8.38 16.84; As6 8.73 10.17 15.92; In13 6.79 6.56 14.53; In14 9.68 6.78 14.59; In16 6.36 10.54 14.52; In17 10.66 10.69 14.20; S125 12.12 9.43 16.20; H126 8.91 11.20 17.02; H127 12.11 10.38 17.17"}, "notes_on_the_results": {"doubts": ["The barrier counts from intermediate 1, in which a bond has already changed, and which lies 0.17 eV below the whole adsorbed gas."]}, "run_times": ["relaxations with the learned potential PET-MAD and D3(BJ) (124 atoms): 26 s on 8 vCPUs (AMD EPYC).", "search for the step's paths with the learned potential PET-MAD and D3(BJ) (127 atoms): 4,819 s on 16 vCPUs (AMD EPYC).", "r²SCAN+rVV10 relaxation in our DFT code, with the learned potential PET-MAD choosing the steps, 11 runs (124 to 127 atoms): 107 to 2,229 s each on 16 vCPUs (AMD EPYC, Intel Xeon).", "r²SCAN+rVV10 single point in our DFT code, with a search for lower electronic states, 17 runs (124 to 127 atoms): 218 to 1,119 s each on 16 vCPUs (AMD EPYC, Intel Xeon).", "r²SCAN+rVV10 relaxation of a molecule in our DFT code, with the learned potential PET-MAD choosing the steps (3 atoms): 16 s on 8 vCPUs (AMD EPYC).", "r²SCAN+rVV10 single point of a molecule in our DFT code, with a search for lower electronic states (3 atoms): 17 s on 8 vCPUs (AMD EPYC).", "r²SCAN+rVV10 search for saddles and their ends in our DFT code, with the learned potential PET-MAD choosing the steps (127 atoms): 9,229 s on 16 vCPUs (Intel Xeon).", "search for the lowest product with the learned potential PET-MAD and D3(BJ) (127 atoms): 316 s on 16 vCPUs (AMD EPYC).", "rev-vdW-DF2 single point in our DFT code, with a search for lower electronic states, 2 runs (124 to 127 atoms): 139 to 168 s each on 16 vCPUs (AMD EPYC).", "RPBE single point in our DFT code, with a search for lower electronic states, 2 runs (124 to 127 atoms): 146 to 573 s each on 16 vCPUs (AMD EPYC, Intel Xeon).", "HSE06-D3(BJ) single point in our DFT code, with a search for lower electronic states (127 atoms): 54 s on one H100.", "rev-vdW-DF2 single point of a molecule in our DFT code, with a search for lower electronic states (3 atoms): 11 s on 8 vCPUs (AMD EPYC).", "RPBE single point of a molecule in our DFT code, with a search for lower electronic states (3 atoms): 8 s on 8 vCPUs (AMD EPYC).", "HSE06-D3(BJ) single point of a molecule in our DFT code, with a search for lower electronic states (3 atoms): 14 s on 8 vCPUs (AMD EPYC).", "HSE06-D3(BJ) single point in our DFT code, with a search for lower electronic states (124 atoms): 46 s on one H200.", "rev-vdW-DF2 single points on 5 structures in our DFT code, with a search for lower electronic states (127 atoms): 3,280 s on 16 vCPUs (Intel Xeon Platinum 8259CL).", "RPBE single points on 5 structures in our DFT code, with a search for lower electronic states (127 atoms): 1,127 s on 16 vCPUs (Intel Xeon).", "HSE06-D3(BJ) single points on 5 structures in our DFT code, with a search for lower electronic states (127 atoms): 250 s on one H100.", "r²SCAN+rVV10 force constants by finite differences in our DFT code, 6 runs (124 to 127 atoms): 924 to 4,590 s each on 16 vCPUs (AMD EPYC, Intel Xeon, Intel Xeon 6975P-C).", "r²SCAN+rVV10 force constants by finite differences in our DFT code (3 atoms): 31 s on 8 vCPUs (AMD EPYC)."]}